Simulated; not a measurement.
{"formula": "Rb2NaCrCl6", "space_group": "Fm-3m", "property": "effective masses", "method": {"name": "r²SCAN+U+rVV10 without spin–orbit coupling or phonons, as the bare bands' conductivity masses, averaged over each edge's carriers at 300 K", "program": "The DFT code and BoltzTraP2 26.3.1", "known_error": "We have no test on magnets, whose masses depend strongly on the functional and the U."}, "notes": ["The distance to the next band is the least at one k-point, among the states within 0.1 eV of the edge.", "The masses are averaged over magnetic domains.", "The moments are held in their order, which a real crystal may have lost at 300 K. Another order, even of nearly the same energy, can halve or double a heavy mass.", "These masses can depend strongly on the U, and with the same U two codes differed by a quarter in one of our tests. Real carriers in such a crystal may hop as small polarons, which are left out.", "The remaining notes are on the crystal's structure and ground state.", "In our tests on five chlorides and bromides, the gap in r²SCAN with a U was up to 1.5 eV too narrow.", "r²SCAN+U+rVV10 can choose the wrong magnetic order, or give one to a crystal that really has none."], "values": {"electron_mass_mₑ": 1.8, "electron_density_of_states_mass_mₑ": 2.0, "effective_density_of_conduction_states_at_300_K_per_cm3": 6.9e+19, "distance_to_the_next_conduction_band_of_its_spin_eV": 0.18, "hole_mass_mₑ": 2.4, "hole_density_of_states_mass_mₑ": 7.4, "effective_density_of_valence_states_at_300_K_per_cm3": 5e+20, "distance_to_the_next_valence_band_of_its_spin_eV": 0.0}, "structure": {"cell": {"a": 10.052}, "sites": [["Rb", "8c", 0.25, 0.25, 0.25], ["Na", "4a", 0, 0, 0], ["Cr", "4b", 0.5, 0.5, 0.5], ["Cl", "24e", 0.266, 0, 0]], "relaxed_in": "r²SCAN+U+rVV10 (U = 1 eV on Cr)", "starting_structure": "a calculated one from the Materials Project"}, "ground_state": {"method": "r²SCAN+U+rVV10", "program": "dft", "energy_above_hull_meV_per_atom": 0, "magnetic_order": "antiferromagnetic"}, "notes_on_the_results": {"notes": ["The magnetic cell is twice as large as the crystal's primitive cell. That folds the bands, so the next band can be the same one, brought from another wavevector.", "The remaining notes are on the crystal's structure and ground state.", "The spins lie 7.1 Å or more apart and hardly couple, so they would be paramagnetic at all but the lowest temperatures."]}, "run_times": {"this_property": ["r²SCAN+U+rVV10 single point with band energies, 5 runs (20 atoms, 108 k-points, spin-polarised): from 20 s (bands at 18 k-points) to 2.0 min (bands at 320 k-points) on 16 vCPUs (Intel Xeon), summing to 6.1 min.", "BoltzTraP2, band interpolation and Boltzmann transport (20 atoms, 30 bands, 335 irreducible k-points): 6 s on 4 vCPUs (AMD EPYC).", "Together these used 98 vCPU-minutes."]}}